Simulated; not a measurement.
{"what": "Modifying a surface, as before an etch: NH₂ replaced by F, on GaN(0001), with NH₂ on three in four of the top Ga atoms and NH₃ on the rest", "coverage": "9 exchanges in the cell, which is 8.6 per nm², or 3/4 for each (1×1) cell of the unreconstructed face", "series": "The coverage changes, through 1, 3, 6 and 9 in the cell.", "method": "Plane-wave PAW DFT in our DFT code, with a smooth cutoff centred on 570 eV, a Γ-centred 2×2 mesh, a dipole correction, and Gaussian smearing of 0.02 eV, extrapolated to zero. Slabs and gases were relaxed in r²SCAN+rVV10. RPBE, rev-vdW-DF2 and HSE06 are single points on the r²SCAN+rVV10 structures and lattice, and of those only rev-vdW-DF2 has dispersion. The cell keeps the untreated lattice, so a modified layer can be strained. Energies have no zero-point, thermal or spin–orbit terms, and none is a barrier. Each slab's energy had a search for lower electronic states, spin-polarised ones included (a lighter one in HSE06). Each gas is the lowest of a few shapes, in each functional's own lowest spin, which needn't be the measured ground state.", "starting_surface": "Ga₄₈H₃₆N₆₀, over 104.9 Å². The slab was cut from the bulk crystal, with 4 bilayers, and H on three in four of the back's N atoms, which fills its bands. The lowest 2 bilayers and those H are held. The best arrangements from annealing with the learned potential PET-MAD-S were at most 0.01 eV lower in DFT. The slab is undoped, so the field of the crystal's spontaneous polarisation isn't screened by carriers.", "search": "Basin hopping with short anneals, on the learned potentials PET-MAD-XS and PET-MAD-S (1.6), which have no spin, tried 15,519 structures, with the added atoms on the surface, in its bonds and beneath it. The lowest structures on like materials and with other added elements were also tried here, first on a learned potential. The surface's own atoms could move, but none was added or lost beyond the exchange, which fixes only the net composition. A structure didn't count if a molecule had come off (but for a hydride that hydrogen bonds hold), if two like added atoms had bonded, if one lay among the held atoms, or if it stood over 6 Å above the starting top. DFT calculated 17 of them and relaxed 6, with PET-MAD-S choosing the optimiser's steps. The lowest in this cell needn't be the real surface's form, nor one that it can reach.", "known_errors": "This surface's values haven't been checked against measurements. On elemental metals, r²SCAN+rVV10 overbound 14 measured adatoms by a mean 12% of their bonds (0.41 eV), and RPBE erred by 5%. Against nine measured enthalpies of reactions among main-group gases, the bare electronic energies were off by a mean 2% (0.16 eV) in r²SCAN+rVV10, 8% in RPBE, 5% in rev-vdW-DF2 and 2% in HSE06. Against four of tungsten's fluorides, which also lack spin–orbit coupling, r²SCAN+rVV10 overbound by a mean 7% (0.9 eV). Removal energies haven't been checked against measurements, and aren't etch rates. They can jump by several eV between coverages, with how well the hole heals. Of about 1,600 whose remaining atoms another calculation also reached, a fifth were over 10% lower with the rest in its lowest known form. RPBE's removal energies can be far below the others'. In one test each on Si, TiN and HfO₂, relaxing the slabs in RPBE at its own volume raised them by 1, 5 and 19% (up to 0.65 eV), which closed under a fifth of that difference. A second search, twice as hard and from another seed, ended over 0.05 eV a cell above or below the first in 3 of 78 plain overlayers, and in 33 of 76 rebuilt layers. Those 33 differed by a median 3% of the mean reaction energy (0.04 eV), and four by over 10%. On the same structures and one k-point, VASP differed from our DFT code by a mean 0.7% in both 173 reaction energies (0.01 eV) and 100 removal energies (0.03 eV).", "lowest_structure_in_r²SCAN+rVV10": "The added atoms lie on the surface, and break none of its back bonds.", "reaction_energies_eV (negative is downhill)": [{"reaction": "NH₂(surface) + HF(g) → F(surface) + NH₃(g)", "mean_from_the_starting_surface": {"r²SCAN+rVV10": -0.85, "RPBE": -1.06, "rev-vdW-DF2": -0.79, "HSE06": -0.9}, "methods_on_its_sign": "they agree", "mean_from_6_to_9_in_the_cell": {"r²SCAN+rVV10": -0.5, "RPBE": -0.68, "rev-vdW-DF2": -0.44, "HSE06": -0.55}}, {"reaction": "NH₂(surface) + 1/2 F₂(g) → F(surface) + 1/2 N₂(g) + H₂(g)", "mean_from_the_starting_surface": {"r²SCAN+rVV10": -2.66, "RPBE": -2.95, "rev-vdW-DF2": -2.66, "HSE06": -2.7}, "methods_on_its_sign": "they agree"}], "taking_off_an_atom": {"about": "The energy to take one atom of the surface into the gas, alone or with ligands from within 5 Å. PET-MAD-S ranked up to 12 unlike atoms that have enough within that reach, mostly with only their own and the nearest others, and DFT relaxed what the easiest of those left behind. That had no further search, so each value is an upper bound on its reaction's energy in this cell. A lone atom was taken from a modified site. Bonds and moves are net changes, since a like atom can drop into the hole. Only these products were tried.", "from_this_surface": [{"leaves_as": "GaF₃(g)", "its_unpaired_electrons_in_r²SCAN+rVV10": 0, "energy_eV": {"r²SCAN+rVV10": 7.28, "RPBE": 5.33, "rev-vdW-DF2": 6.6, "HSE06": 6.36}, "methods_on_the_sign": "they agree", "bonds_cut": {"Ga–N": 3, "Ga–F": 2}, "its_ligands": "It had 1 of its 3 ligands, and took 2 from other atoms.", "atoms_tried": 2, "largest_move_of_the_rest_Å": 0.55}]}, "the_modified_layer": {"about": "All in r²SCAN+rVV10, as means over each group. For the surface's own atoms, two numbers are the values before and after the modification. Bonds are judged by distance. A back bond joins two of the starting surface's atoms, other than H and terminal groups, and counts as broken once it's 25% longer or another atom has gone into it. ICOHP (more negative for a stronger covalent bond, and not a bond energy) and the bond order ICOBI come from our DFT code's own, still provisional projection, and compare only between bonds of the same elements. Bader's charges are left out where their basins are in doubt. Löwdin's depend on the projection, and show only trends.", "added_atoms": [{"atoms": "9 F, bonded to 1 Ga", "height_over_those_Å": 1.78, "Bader_charge_e": -0.76, "Löwdin_charge_e": -0.51, "F–Ga": {"length_Å": 1.783, "ICOHP_eV": -6.82, "ICOBI": 0.62}}], "lowest_and_highest_added_atom_over_the_starting_top_Å": [-0.7, -0.7], "mean_distance_to_the_nearest_like_added_atom_Å": {"F": 3.17}, "the_surface's_atoms": [{"atoms": "9 Ga, bonded to 1 F of the added atoms", "rise_Å": -0.04, "Bader_charge_e": [1.68, 1.78], "change_of_Löwdin_charge_e": 0.15, "back_bonds_an_atom": {"before": 3.0, "kept": 3.0}, "kept_back_bonds": {"to": "N", "length_Å": [1.949, 1.939], "ICOHP_eV": [-5.63, -5.68], "ICOBI": [0.662, 0.656]}}], "broken_back_bonds_in_the_cell": 0}, "levels_eV": {"about": "The edges are the highest filled and lowest empty levels on the mesh, from the vacuum over the top face. The whole slab's are often states of its untreated back, so the upper half's take only levels with a third or more of their weight above about the starting slab's middle, and can jump by 1 eV or more as a level crosses that share. They are a thin slab's, which may be surface states, and aren't the bulk's ionisation energy or electron affinity.", "edges": {"r²SCAN+rVV10": {"before": {"whole_slab": [-5.29, -2.61], "upper_half": [-5.29, -1.78]}, "after": {"whole_slab": [-7.29, -4.63], "upper_half": [-7.29, -3.76]}}, "HSE06": {"before": {"whole_slab": [-5.84, -2.39], "upper_half": [-5.84, -1.61]}, "after": {"whole_slab": [-7.94, -4.5], "upper_half": [-7.94, -3.67]}}}, "rise_of_the_vacuum_level_over_the_held_atoms'_potential": {"r²SCAN+rVV10": 2.01, "RPBE": 1.93, "rev-vdW-DF2": 1.93, "HSE06": 2.11}}, "other_structures": {"others_that_r²SCAN+rVV10_relaxed_to_within_0.01_to_0.2_eV_a_cell": 2, "some_with_other_sites_or_bonds (which needn't be the next lowest)": [{"r²SCAN+rVV10_energy_above_this_one_eV_a_cell": 1.79, "added_atoms": "9 F bonded to 1 Ga. Broken bonds of the surface's own: 1."}]}, "structure": {"about": "Relaxed in r²SCAN+rVV10, in Cartesian Å, and without its 81 deepest atoms.", "cell": [[11.006, 0.0, 0.0], [-5.503, 9.531, 0.0], [0.0, 0.0, 31.0]], "added": ["F 7.18 3.10 13.13", "F 1.68 6.28 13.13", "F -3.82 9.45 13.13", "F -3.52 6.26 13.13", "F 1.98 3.08 13.13", "F -0.91 1.76 13.13", "F 1.98 9.44 13.13", "F -0.91 8.11 13.13", "F 4.60 4.94 13.13"], "others": ["H -0.09 5.26 13.68", "H 5.42 2.08 13.68", "H 5.42 8.43 13.68", "H 4.59 0.62 13.68", "H -0.91 3.80 13.68", "H 4.59 6.98 13.68", "H 3.74 8.42 13.68", "H -1.76 5.24 13.68", "H 3.74 2.06 13.68", "N -0.92 4.77 13.34", "N 4.58 1.59 13.34", "N 4.58 7.94 13.34", "Ga -0.92 4.77 11.35", "Ga 1.82 6.35 11.35", "Ga 4.59 1.59 11.35", "Ga 4.59 7.94 11.35", "Ga -3.68 9.53 11.35", "Ga 1.85 9.52 11.35", "Ga 7.32 3.17 11.35", "Ga -0.91 7.96 11.35", "Ga 1.85 3.17 11.35", "Ga -3.66 6.34 11.35", "Ga -0.91 1.60 11.35", "Ga 4.59 4.78 11.35", "N 0.91 4.75 10.73", "N 6.42 1.57 10.73", "N 6.42 7.92 10.73", "N 3.66 0.01 10.73", "N -1.82 6.36 10.73", "N 3.66 6.37 10.73", "N 9.19 0.01 10.73", "N 9.16 3.19 10.73", "N 3.69 3.18 10.73", "N 0.92 1.59 10.72", "N 0.92 7.94 10.72", "N 6.42 4.77 10.72"]}, "run_times": ["r²SCAN+rVV10 relaxation of the starting surface in our DFT code, with other functionals' single points (144 atoms): 469 s on 16 vCPUs (AMD EPYC).", "r²SCAN+rVV10 relaxations of a gas in our DFT code, with other functionals' single points, 6 runs (2 to 4 atoms): 29 to 1,851 s each on 8 vCPUs (AMD EPYC, Intel Xeon).", "r²SCAN+rVV10 relaxations with the treatment undone, in our DFT code (144 atoms): 862 s on 16 vCPUs (Intel Xeon).", "HSE06 single points in our DFT code, from r²SCAN+rVV10's states, 2 runs (126 to 144 atoms): 39 to 66 s each on one H100.", "basin hopping on the learned potentials PET-MAD-XS and PET-MAD-S (1.6), 2 runs (126 atoms): 5,105 to 5,205 s each on 16 vCPUs (AMD EPYC, Intel Xeon).", "r²SCAN+rVV10 relaxations of a coverage's candidates in our DFT code, with other functionals' single points, 2 runs (126 atoms): 967 to 1,423 s each on 16 vCPUs (AMD EPYC, AMD EPYC 9755).", "relaxations with a learned potential, and not DFT, 4 runs (126 atoms): 1 to 2 s each on one shared H100.", "r²SCAN+rVV10 relaxations of the surfaces that products leave behind, in our DFT code, with other functionals' single points (122 atoms): 1,396 s on 16 vCPUs (Intel Xeon)."]}